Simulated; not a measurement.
{"formula": "Cs3US4", "space_group": "Cmmm", "property": "relaxed structure and formation energy", "method": {"name": "r²SCAN+rVV10", "program": "dft", "known_error": "On compounds of Pa to Cm in our tests, with or without rVV10, it missed over 50 measured formation enthalpies by 0.07 to 0.08 eV per atom and 147 volumes by 2.2% on average. Its competing phases and elements may have used any of our builds. Put on one zero, their energies agreed within 0.13 meV per atom in nine of ten, but about one magnetic run in fifty ended in another state."}, "notes": ["A learned potential took the relaxation's first steps, and DFT finished it. No distortion of lower symmetry was looked for, except any that an order of spins or orbitals brings, so the crystal may be unstable against one.", "The values with spin–orbit coupling rest on a further run, with no atom moved and the spins started along c. All the others leave it out. With Pa to Cm we haven't tested the coupling's effect on the formation energy against measurement, and it can differ much between functionals and between programs.", "The hull is built from a list of measured and predicted phases of these elements, in the same method. Most of those were relaxed by a learned potential and then loosely by DFT, which in a few left the potential's cell as it was.", "In our tests the cohesive energies of Th to Cm missed by up to 1 eV per atom.", "A label such as Cs1 counts that element's sites, in the structure's order.", "The formation energy is relative to bcc Cs, α-U and orthorhombic S₈.", "A partly filled 5f shell has several states in r²SCAN, and a calculation can end in one that is up to 0.1 eV per atom above the lowest, with another gap and another ranking of the magnetic orders.", "The moments on uranium are the spins alone, without the orbital moment, which opposes the spin and is usually as large or larger. The real moments on uranium, and their order, may be quite different, or they may vanish.", "Uranium has no stable isotope, so this crystal is radioactive.", "Its gap is called direct or indirect in the zone of the magnetic cell, which is twice as large as the crystal's primitive cell and folds its bands. r²SCAN puts the filled 5f levels of uranium too high and the empty ones too low, so the real gap may be much wider than r²SCAN's.", "With spin–orbit coupling a gap in r²SCAN+rVV10 is usually too narrow, so it needn't be nearer the real one than the gap without.", "r²SCAN+rVV10 can choose the wrong magnetic order, or give one to a crystal that really has none."], "structure": {"cell": {"a": 9.532, "b": 13.69, "c": 4.248}, "sites": [["Cs", "2a", 0, 0, 0], ["Cs", "4f", 0.25, 0.25, 0.5], ["U", "2b", 0.5, 0, 0], ["S", "4h", 0.3133, 0, 0.5], ["S", "4i", 0, 0.3173, 0]], "relaxed_in": "r²SCAN+rVV10", "before_relaxation": {"source": "a calculated one from the Alexandria database", "space_group": "Cmmm", "cell": {"a": 9.518, "b": 14.064, "c": 4.299}, "sites": [["Cs", "2a", 0, 0, 0], ["Cs", "4f", 0.25, 0.25, 0.5], ["U", "2b", 0.5, 0, 0], ["S", "4h", 0.3134, 0, 0.5], ["S", "4i", 0, 0.3214, 0]]}}, "values": {"formation_energy_eV_per_atom": -1.553, "energy_above_hull_meV_per_atom": 53, "cohesive_energy_eV_per_atom": 4.13, "band_gap_eV": 1.13, "gap_is_direct": true, "least_direct_gap_eV": 1.13, "density_g_per_cm3": 4.58, "volume_Å3_per_atom": 34.65, "magnetic_order": "antiferromagnetic", "kind_of_order_is_decided_in_this_method": true, "net_moment_μB_per_formula_unit": 0.0, "formation_energy_with_spin_orbit_eV_per_atom": -1.564, "band_gap_with_spin_orbit_eV": 0.83, "dimensions_of_bonding": 3, "is_polar": false, "nearest_neighbours_Å": {"U–S": 2.5, "Cs–S": 3.32}, "neighbours": {"Cs1": "6 S (4 at 3.66 and 2 at 4.34 Å) and 2 Cs at 4.25 Å [CsS₆ octahedron, uneven bonds, angles 71 to 109°]", "Cs2": "6 S (4 at 3.32 and 2 at 3.48 Å)", "U": "6 S (2 at 2.50 and 4 at 2.77 Å) [US₆ octahedron, uneven bonds, angles 80 to 100°]", "S1": "2 U at 2.77 Å (100° apart) and 4 Cs (2 at 3.48 and 2 at 3.66 Å)", "S2": "1 U at 2.50 Å and 5 Cs (4 at 3.32 and 1 at 4.34 Å)"}, "lowest_mixture_of_other_formulas": [{"formula": "Cs4US5", "space_group": "P-1", "share_of_atoms": 0.625, "formation_energy_eV_per_atom": -1.517, "structure_is_by_analogy": true}, {"formula": "Cs2US3", "space_group": "C2/m", "share_of_atoms": 0.375, "formation_energy_eV_per_atom": -1.681, "structure_is_by_analogy": true}], "energy_above_that_mixture_meV_per_atom": 25}, "notes_on_the_results": {"notes": ["Through its 6 S, U shares edges with 2 U. That count leaves out Cs.", "The crystal lies 53 meV per atom above another structure of this formula, one built by analogy with a form of K₃US₄, in space group P2/c. That structure has a formation energy of −1.606 eV per atom and 34.6 Å³ per atom, and is listed with 16 atoms in its primitive cell. On its own mesh of k-points, that structure's gap is 1.2 eV in r²SCAN+rVV10 (a full calculation may find another magnetic order, and a gap that differs by about 1 eV).", "The relaxed crystal is itself among the listed phases, one from Alexandria."]}, "run_times": {"relaxation_and_ground_state": ["The learned potential PET-OMat, first guess at the structure, which DFT may not use (8 atoms): 7 s on 4 vCPUs (AMD EPYC).", "r²SCAN+rVV10 single point, 7 runs (8 atoms): from 5 s (72 k-points, light settings) to 24 s (90 k-points, spin-polarised, light settings) on 4 vCPUs, summing to 83 s.", "r²SCAN+rVV10 single point, 7 runs (spin-polarised): from 7 s (16 atoms, 40 k-points, light settings) to 11 s (16 atoms, 72 k-points) on 16 vCPUs (AMD EPYC), summing to 65 s.", "r²SCAN+rVV10 relaxation (8 atoms, 72 k-points, spin-polarised, 8 steps): 67 s on 16 vCPUs (AMD EPYC).", "r²SCAN+rVV10 single point with band energies, 3 runs (16 atoms, spin-polarised): from 9 s (16 k-points, bands at 10 k-points) to 18 s (72 k-points, bands at 47 k-points) on 16 vCPUs (AMD EPYC), summing to 44 s.", "r²SCAN+rVV10+SOC single point with band energies, 2 runs (16 atoms, 16 k-points): 23 s (bands at 10 k-points) and 27 s (with a search for the band edges over many further k-points) on 16 vCPUs (AMD EPYC).", "Together these used 66 vCPU-minutes."]}}